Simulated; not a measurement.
{"formula": "Sc2Te3", "space_group": "Fddd", "property": "orbital make-up of the electronic states", "method": {"name": "r²SCAN+rVV10, with Löwdin's projections of the states", "program": "our DFT code", "known_error": "In our tests on 61 crystals, our DFT code and VASP agreed within 0.05 eV on a centre and 1 point on a share nine times in ten, but another choice of orbitals often changes a share by 10 to 60% of itself, and typically moves a centre by 0.1 eV, or by 0.3 for an early metal's d and 0.7 for a metal's p."}, "notes": ["Our DFT code projects the states on free atoms' orbitals, made orthogonal by Löwdin's method, and our own script averages over energy, so counts and shares are approximate.", "A shell's centre is the mean energy of the middle 80% of its filled states, over all its element's atoms, and its marks are the means around their 10% and 90% points. Its count includes its share of the bonds, so a formally empty shell has one too.", "Energies are from the valence-band top, and states are counted down to −17 eV. A shell may have gaps between its marks, so its centre is a mean and needn't be a level. Weight in a distant band can pull a mark far out, and the centre too.", "The shares of the highest filled and the lowest empty state are means over any states that are degenerate with them. Those within 0.3 eV can differ, since a flatter band nearby can outweigh that state.", "The rest of the states lies in shells that aren't named, such as most elements' outer s, or in no orbital, as between the atoms. Most metals' empty p shells aren't projected on, so their neighbours' counts and shares take in part of that weight.", "The d shell of Sc is wide enough to take in part of the neighbours' states, so its weight in the filled states can be too high.", "These states are calculated without spin–orbit coupling, which would split Te 5p, and could mix or swap the make-up of the band edges.", "The remaining notes are on the crystal's structure and ground state.", "With spin–orbit coupling a gap in r²SCAN+rVV10 is usually too narrow, so it needn't be nearer the real one than the gap without."], "caution": "The crystal's structure or ground state is in some doubt; see the notes after the results.", "structure": {"origin_choice": 2, "cell": {"a": 8.254, "b": 11.663, "c": 24.683}, "sites": [["Sc", "16g", 0.125, 0.125, 0.0429], ["Sc", "16g", 0.125, 0.125, 0.3746], ["Te", "16e", 0.378, 0.125, 0.125], ["Te", "32h", 0.1247, 0.375, 0.5419]], "relaxed_in": "r²SCAN+rVV10", "starting_structure": "a measured one from the Crystallography Open Database"}, "values": {"filled_shells": {"Sc 3d": {"electrons_per_atom": 1.7, "centre_eV": -2.56, "lower_mark_eV": null, "upper_mark_eV": -1.3}, "Te 5s": {"electrons_per_atom": 1.8, "centre_eV": -11.02, "lower_mark_eV": -11.6, "upper_mark_eV": -9.8}, "Te 5p": {"electrons_per_atom": 4.6, "centre_eV": -2.6, "lower_mark_eV": -4.2, "upper_mark_eV": -1.2}}, "shares_within_0.3_eV_of_the_valence_band_top_percent": {"Te 5p": 90, "Sc 3d": 8, "the rest": 2}, "shares_within_0.3_eV_of_the_conduction_band_bottom_percent": {"Sc 3d": 88, "Te 5p": 6, "the rest": 6}, "shares_of_the_highest_filled_state_percent": {"Te 5p": 98, "the rest": 1}, "shares_of_the_lowest_empty_state_percent": {"Sc 3d": 91, "Te 5p": 3, "the rest": 6}}, "ground_state": {"method": "r²SCAN+rVV10", "program": "our DFT code", "energy_above_hull_meV_per_atom": 0, "magnetic_order": "none"}, "notes_on_the_results": {"notes": ["Part of Sc 3d lies far down, among the s bands, which pull its lower mark down to −7.1 eV, so that isn't given as a value.", "The remaining notes are on the crystal's structure and ground state.", "In r²SCAN+rVV10, a gap as narrow as this crystal's is often half the real one, or less."]}, "run_times": {"this_property": ["Our DFT code, r²SCAN+rVV10 single point with density of states (20 atoms, 5×5×5 k-mesh, 9×9×9 k-mesh for the density of states): 49 s on 16 vCPUs (AMD EPYC)."]}}